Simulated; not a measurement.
{"formula": "Ba6PdSe5", "space_group": "C2/m", "property": "large polarons", "method": {"name": "r²SCAN+rVV10, by Fröhlich's model and Feynman's solution of it, from the band masses, the Born charges and the vibrations at Γ, with the response to a field in r²SCAN", "program": "dft", "known_error": "In our tests on six simple semiconductors and halides, the electrons' coupling lay within 20% of the value that follows from measurements in five (listed by Devreese, arXiv:cond-mat/0004497) and was half of it in CuCl (whose measured phonon we took from memory), and holes, edges of d or f bands and compounds of Pb, Bi or Po weren't tested."}, "notes": ["Spin–orbit coupling is left out. Where an edge is made of the levels of Se, other than s levels, it can change that carrier's mass severalfold, and the other values change with the mass.", "Masses are in electron masses, at the polar phonons' energy from each band edge, and α is the Fröhlich coupling. The model leaves out short-range forces, which can trap a carrier whatever its α.", "Here k is in the reciprocal vectors of the cell that is given.", "The remaining notes are on the crystal's structure and ground state.", "The gap in r²SCAN+rVV10 is typically 20 to 30% too narrow, by our tests."], "caution": "Some of these results are doubtful; see the notes after them.", "structure": {"cell": {"a": 8.066, "b": 13.97, "c": 8.066, "beta": 109.47}, "sites": [["Ba", "4i", 0.2478, 0, 0.7514], ["Ba", "8j", 0.2482, 0.1654, 0.2485], ["Pd", "2a", 0, 0, 0], ["Se", "2d", 0, 0.5, 0.5], ["Se", "4g", 0, 0.3335, 0], ["Se", "4h", 0, 0.1678, 0.5]], "relaxed_in": "r²SCAN+rVV10", "starting_structure": "a calculated one from the Alexandria database"}, "values": {"electron_frohlich_coupling": null, "electron_polaron_binding_meV": null, "electron_polaron_mass_m_e": null, "hole_frohlich_coupling": null, "hole_polaron_binding_meV": null, "hole_polaron_mass_m_e": null, "mean_longitudinal_polar_phonon_meV": 20}, "ground_state": {"method": "r²SCAN+rVV10", "program": "dft", "energy_above_hull_meV_per_atom": 41, "magnetic_order": "none"}, "notes_on_the_results": {"notes": ["ε∞ is 5.53 and ε₀ is 12.8, and 1/ε∞ − 1/ε₀, as a mean over directions, is 0.103. The longitudinal polar modes that screen most lie at about 21 meV.", "Electrons, at the zone-boundary point k = (0, 1, 0): the conductivity mass is 1.4, and α uses ⟨√m⟩² = 1.4. Summed over the polar modes, α is 3.22, and with a mean phonon of 20 meV the length √(ħ/2mω) is 11.5 Å. The polaron is bound by 67.6 meV, and its mass is 2.9. None of these numbers for the electrons counts as a value, since in r²SCAN+rVV10 another valley at the zone-boundary point k = (0.5, 0.5, −0.5), or a flat stretch of the band, lies within 0.05 eV of their edge, and the model leaves that out.", "Holes, at the zone-boundary point k = (0, 0, 0.5): the conductivity mass is 1.4, and α uses ⟨√m⟩² = 1.5. Summed over the polar modes, α is 3.34, and with a mean phonon of 20 meV the length √(ħ/2mω) is 11.1 Å. The polaron is bound by 70.2 meV, and its mass is 3.3. With the band's anisotropy, the coupling is taken to add to the polaron's mass as α = 3.78 would in a round band. By direction and band, the masses run from about 0.75 to 2.6 or more, so one mass stands for them only roughly. None of these numbers for the holes counts as a value, since in r²SCAN+rVV10 another valley at a point near k = (0.4, 1, −0.13), or a flat stretch of the band, lies within 0.05 eV of their edge, and the model leaves that out."]}, "run_times": {"this_property": ["r²SCAN+rVV10 finite-difference Γ-point phonons with their ground state (12 atoms, 32 k-points): 3.9 min on 16 vCPUs (Intel Xeon).", "r²SCAN DFPT permittivity and Born charges with their ground state (12 atoms, 32 k-points, further k-points of its own for the field's response): 56 s on 16 vCPUs (AMD EPYC).", "r²SCAN+rVV10 single point with band energies, 4 runs (12 atoms, 3×3×3 k-mesh): from 9 s (bands at 30 k-points) to 30 s (bands at 98 k-points) on 16 vCPUs (Intel Xeon), summing to 72 s.", "r²SCAN+rVV10 single point with band energies, 2 runs (12 atoms, 3×3×3 k-mesh): 16 s (bands at 6 k-points) and 27 s (bands at 17 k-points) on 4 vCPUs (Intel Xeon).", "Together these used 99 vCPU-minutes."]}}